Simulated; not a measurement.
{"formula": "VNi4Ga3", "space_group": "P4/mmm", "property": "orbital make-up of the electronic states", "method": {"name": "r²SCAN, with Löwdin's projections of the states", "program": "our DFT code", "known_error": "In our tests on 61 crystals, our DFT code and VASP agreed within 0.05 eV on a centre and 1 point on a share nine times in ten, but another choice of orbitals often changes a share by 10 to 60% of itself, and typically moves a centre by 0.1 eV, or by 0.3 for an early metal's d and 0.7 for a metal's p."}, "notes": ["Our DFT code projects the states on free atoms' orbitals, made orthogonal by Löwdin's method, and our own script averages over energy, so counts and shares are approximate.", "A shell's centre is the mean energy of the middle 80% of its filled states, over all its element's atoms, and its marks are the means around their 10% and 90% points. Its count includes its share of the bonds, so a formally empty shell has one too.", "Energies are from the Fermi level, and states are counted down to −12 eV, or −17 for V 3d, Ga 4s and Ga 4p. A shell may have gaps between its marks, so its centre is a mean and needn't be a level. Weight in a distant band can pull a mark far out, and the centre too.", "Densities of states are of both spins, and are converged to about 5%, except beside narrow peaks and in dips. Those at the Fermi level are averaged over about 0.1 eV, so beside a steep edge they take in its tail.", "The rest of the states lies in shells that aren't named, such as most elements' outer s, or in no orbital, as between the atoms. Most metals' empty p shells aren't projected on, so their neighbours' counts and shares take in part of that weight.", "The remaining notes are on the crystal's structure and ground state.", "r²SCAN can give a metal moments that are too large, or that the real one lacks, and can choose the wrong order."], "caution": "The crystal's structure or ground state is in some doubt; see the notes after the results.", "values": {"filled_shells": {"V 3d": {"electrons_per_atom": 3.9, "centre_eV": -2.13, "lower_mark_eV": -4.2, "upper_mark_eV": -0.4}, "Ni 3d": {"electrons_per_atom": 8.9, "centre_eV": -2.34, "lower_mark_eV": -4.0, "upper_mark_eV": -1.0}, "Ga 4s": {"electrons_per_atom": 1.1, "centre_eV": -7.89, "lower_mark_eV": -11.0, "upper_mark_eV": -4.1}, "Ga 4p": {"electrons_per_atom": 2.5, "centre_eV": -4.77, "lower_mark_eV": -9.3, "upper_mark_eV": -1.4}}, "states_at_the_fermi_level_per_eV_per_atom": 0.53, "mean_states_per_eV_per_atom_in_ranges_from_the_fermi_level": {"−1.5 to 0 eV": 0.69, "−0.3 to 0 eV": 0.58, "0 to 0.3 eV": 0.58, "0 to 1.5 eV": 0.53}, "shares_at_the_fermi_level_percent": {"Ni 3d": 51, "V 3d": 25, "Ga 4p": 15, "Ga 4s": 3, "the rest": 6}, "states_at_the_fermi_level_per_eV_per_atom_of_its_element": {"V 3d": 1.07, "Ni 3d": 0.54, "Ga 4s": 0.037, "Ga 4p": 0.21}}, "structure": {"cell": {"a": 2.815, "c": 12.096}, "sites": [["V", "1a", 0, 0, 0], ["Ni", "2h", 0.5, 0.5, 0.1306], ["Ni", "2h", 0.5, 0.5, 0.3778], ["Ga", "1b", 0, 0, 0.5], ["Ga", "2g", 0, 0, 0.2521]], "relaxed_in": "r²SCAN", "starting_structure": "a calculated one from the Alexandria database"}, "ground_state": {"method": "r²SCAN", "program": "our DFT code", "energy_above_hull_meV_per_atom": 56, "magnetic_order": "antiferromagnetic", "kind_of_order_is_decided_in_this_method": false}, "notes_on_the_results": {"notes": ["Within 1.5 eV of the Fermi level the density of states, per eV and atom and averaged over about 0.1 eV, is highest (1.19) at the lower end of that range. Within 1.5 eV of the Fermi level it is lowest (0.46) at +0.60 eV.", "The remaining notes are on the crystal's structure and ground state.", "The magnetic order is undecided, since the lowest states are too close to rank with confidence."]}, "run_times": {"this_property": ["Our DFT code, r²SCAN single point with density of states (16 atoms, 507 k-points, 1,587-point k-mesh for the density of states, spin-polarised): 52 s on 16 vCPUs (AMD EPYC)."]}}